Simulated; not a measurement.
{"formula": "VRhPd2", "space_group": "Pmmn", "property": "relaxed structure and formation energy", "method": {"name": "r²SCAN", "program": "dft", "known_error": "On magnetic metals in our tests, it missed measured formation enthalpies by 0.08 eV per atom and volumes by 2% on average. Its competing phases and elements may have used any of our builds. Put on one zero, their energies agreed within 0.13 meV per atom in nine of ten, but about one magnetic run in fifty ended in another state."}, "notes": ["A learned potential took the relaxation's first steps, and DFT finished it. No distortion of lower symmetry was looked for, except any that an order of spins or orbitals brings, so the crystal may be unstable against one.", "The hull is built from a list of measured and predicted phases of these elements, in the same method. Most of those were relaxed by a learned potential and then loosely by DFT, which in a few left the potential's cell as it was.", "In our tests the cohesive energies of 22 transition metals missed by 0.4 eV per atom on average, and a compound carries its elements' errors in proportion.", "The states at the Fermi level are averaged over about 0.1 eV.", "The formation energy is relative to bcc V, fcc Rh and fcc Pd (ferromagnetic in r²SCAN, unlike the real metal; the moments lower that metal by about 10 meV per Pd atom).", "Our list of phases has no other structure of this formula, so none was compared.", "r²SCAN can give a metal moments that are too large, or that the real one lacks, and can choose the wrong order."], "structure": {"origin_choice": 2, "cell": {"a": 4.312, "b": 5.403, "c": 4.827}, "sites": [["V", "2a", 0.25, 0.25, 0.1491], ["Rh", "2b", 0.25, 0.75, 0.149], ["Pd", "4e", 0.25, 0.5002, 0.6632]], "relaxed_in": "r²SCAN", "before_relaxation": {"source": "a calculated one from the Alexandria database", "space_group": "Pmmn", "origin_choice": 2, "cell": {"a": 4.355, "b": 5.457, "c": 4.853}, "sites": [["V", "2a", 0.25, 0.25, 0.1502], ["Rh", "2b", 0.25, 0.75, 0.1508], ["Pd", "4e", 0.25, 0.5004, 0.6645]]}}, "values": {"formation_energy_eV_per_atom": -0.266, "energy_above_hull_meV_per_atom": 60, "cohesive_energy_eV_per_atom": 4.84, "band_gap_eV": 0.0, "states_at_fermi_level_per_eV_per_atom": 0.57, "unenhanced_sommerfeld_coefficient_mJ_per_K2_per_mol_of_atoms": 1.33, "density_g_per_cm3": 10.83, "volume_Å3_per_atom": 14.05, "magnetic_order": "antiferromagnetic", "kind_of_order_is_decided_in_this_method": true, "net_moment_μB_per_formula_unit": 0.0, "dimensions_of_bonding": 3, "is_polar": false, "nearest_neighbours_Å": {"V–Rh": 2.59, "Pd–Pd": 2.67}, "neighbours": {"V": "4 Rh (2 at 2.59 and 2 at 2.70 Å) and 8 Pd (4 at 2.70, 2 at 2.71 and 2 at 2.83 Å) [anticuboctahedron]", "Rh": "4 V (2 at 2.59 and 2 at 2.70 Å) and 8 Pd (4 at 2.70, 2 at 2.71 and 2 at 2.83 Å) [anticuboctahedron]", "Pd": "4 Pd (2 at 2.67 and 2 at 2.70 Å), 4 V (2 at 2.70, 1 at 2.71 and 1 at 2.83 Å) and 4 Rh (2 at 2.70, 1 at 2.71 and 1 at 2.83 Å) [anticuboctahedron]"}, "shortest_distances_of_other_pairs_Å": {"Rh–Rh": 3.74, "V–V": 3.74}, "lowest_mixture_of_other_formulas": [{"formula": "VPd3", "space_group": "I4/mmm", "share_of_atoms": 0.667, "formation_energy_eV_per_atom": -0.278, "structure_is_from": "the Materials Project"}, {"formula": "VRh3", "space_group": "P6_3/mmc", "share_of_atoms": 0.333, "formation_energy_eV_per_atom": -0.424, "structure_is_from": "the Materials Project"}], "energy_above_that_mixture_meV_per_atom": 60}, "notes_on_the_results": {"notes": ["The VRh₃ in the mixture lies 9 meV per atom below a measured form, which is in space group Pm-3m (COD 1523066)."]}, "run_times": {"relaxation_and_ground_state": ["The learned potential PET-OMat, first guess at the structure, which DFT may not use (8 atoms): 7 s on 4 vCPUs (Intel Xeon).", "r²SCAN single point, 13 runs (8 atoms): from 9 s (300 k-points, light settings) to 26 s (300 k-points, spin-polarised, light settings) on 4 vCPUs (AMD EPYC), summing to 3.8 min.", "r²SCAN single point, 15 runs (spin-polarised): from 11 s (8 atoms, 784 k-points) to 49 s (16 atoms, 192 k-points, light settings) on 16 vCPUs (AMD EPYC), summing to 4.8 min.", "r²SCAN relaxation (8 atoms, 336 k-points, spin-polarised, 6 steps): 19 s on 16 vCPUs (AMD EPYC).", "r²SCAN single point, 2 runs (16 atoms, 168 k-points, spin-polarised, light settings): 55 to 75 s each on 16 vCPUs (AMD EPYC).", "r²SCAN single point with band energies (16 atoms, 392 k-points, bands at 192 k-points, spin-polarised): 58 s on 16 vCPUs (AMD EPYC).", "Together these used 2.5 vCPU-hours."]}}